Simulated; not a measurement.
{"formula": "In3GaO6", "space_group": "R-3", "property": "point defect", "of": {"defect": "Mn on Ga's site", "site": ["Ga", "3a", 0, 0, 0]}, "method": {"name": "HSE06 supercell at one k-point, with the atoms held where r²SCAN left them after a search in PBEsol, and corrected for its size", "program": "VASP 6.6.1, with our DFT code for the band gap and the permittivities, and pydefect 0.10.1 for the correction", "known_error": "Twelve levels of V to Ni in five semiconductors, none an oxide or halide, lay 0.2 eV too near the valence band on average and up to 0.75."}, "notes": ["Where Mn has a partly filled d or f shell, its levels are less sure, since its structures and spins are r²SCAN's, and a hybrid too can misplace such a shell.", "Only the nearest neighbours are listed, so longer bonds may be left out.", "The remaining notes are on the crystal's structure and ground state.", "The gap of an oxide of Zn, Cd, In or tetravalent Sn in r²SCAN is often half the real one."], "caution": "Some of these results are doubtful; see the notes after them.", "structure": {"cell": {"a": 8.94, "c": 10.578}, "sites": [["In", "18f", 0.0426, 0.2667, 0.2067], ["Ga", "3a", 0, 0, 0], ["Ga", "3b", 0, 0, 0.5], ["O", "18f", 0.0241, 0.2036, 0.4026], ["O", "18f", 0.0268, 0.185, 0.883]], "relaxed_in": "r²SCAN", "starting_structure": "a calculated one from the Alexandria database"}, "values": {"host_band_gap_eV": 3.0, "stable_charges": [1, 0], "further_charges_may_be_stable": true, "transition_levels": [{"charges": "+1/0", "above_valence_band_eV": null, "below_conduction_band_eV": null}]}, "ground_state": {"method": "r²SCAN", "program": "our DFT code", "energy_above_hull_meV_per_atom": 20, "magnetic_order": "none"}, "notes_on_the_results": {"notes": ["Charges from +4 to 0 were calculated, in a supercell of 80 atoms whose images lie 10.6 Å apart. There, at one mean-value k-point, away from Γ, VASP relaxed 24 defect structures with PBEsol, and then, with r²SCAN, the best at each charge that the defect held. A relaxation stops, often at its first step in the second functional, once it is predicted to gain under 4 meV more in the first or 8 meV in the second, and that gain is counted. One that runs out of steps may have up to 50 meV left. The size correction (after Kumagai and Oba) uses a static permittivity of 10.4 to 11.8 by axis. Of two sites it is on the one that is lowest at a charge of +4, by 0.10 eV in PBEsol. Its other charges were started only there, and on another site its levels may differ.", "VASP then ran HSE06 on two of the defect's structures and on the perfect cell, with the atoms held. Those are the states that were stable in r²SCAN or might become so, and the hybrid hasn't tested any other charge. The valence-band top is the perfect cell's highest level, moved by r²SCAN's step from its k-point to the true top, and the gap of 3.0 eV is HSE06's by our DFT code.", "As the Fermi level rises through the gap, the defect's charge goes from +1 to 0. (+1/0) isn't settled: at a charge of 0, a further electron may well be held like the one before it, but this method can't show by how much. It isn't known whether the defect can turn negative.", "Counting from the valence-band top, the study from r²SCAN's energies, in the same gap, has (+1/0) not settled.", "At a charge of +1, with three unpaired electrons and 92% of the atoms' spin on one Mn, it has 6 O at 1.91 Å, where Ga had 6 O at 1.98 Å.", "At a charge of 0, HSE06 leaves a force of 1.0 eV/Å, net of any in the perfect cell, on an atom of a localised state that misses being stable by 0.16 eV, so that state might gain up to some tenths of an eV by relaxing.", "These further numbers aren't settled. By HSE06's own states, at +1 and 0, (+1/0) lies 0.14 eV inside the conduction band.", "HSE06 often makes so wide a gap too narrow, by a few tenths of an eV or, in the widest, by over 2 eV, so levels may lie further from one edge or both than is given, and one just inside the true gap may be missed."]}, "run_times": {"this_property": ["Our DFT code, r²SCAN single point (20 atoms, 54 k-points): 14 s on 4 vCPUs (Intel Xeon).", "Our DFT code, HSE06 single point with band energies (20 atoms, 54 k-points, bands at 2 k-points): 84 s on 16 vCPUs (AMD EPYC).", "Our DFT code, r²SCAN single point with band energies (20 atoms, 81 k-points, bands at 4 k-points): 14 s on 4 vCPUs (AMD EPYC).", "Our DFT code, r²SCAN DFPT Γ-point phonons, permittivity and Born charges with their ground state (20 atoms, 54 k-points, further k-points of its own for the field's response): 79 s on 16 vCPUs (AMD EPYC).", "pydefect, finite-size charge corrections, 22 runs: 2 to 3 s each on 4 vCPUs, summing to 52 s.", "Its runs, timed or not, include those on the perfect crystal, and the semilocal search for the defect's structures."]}}